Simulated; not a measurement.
{"material": "amorphous Si₀.₉Zn₀.₁O₁.₉ on InGaP₂", "family": "amorphous insulators on silicon, germanium and other cubic channels", "design": {"channel": "InGaP2", "host": "Si", "guest": "Zn", "share": 0.1, "nitrogen": 0}, "what": "one periodic stack of amorphous Si₀.₉Zn₀.₁O₁.₉ and InGaP₂(001), with two interfaces", "formula": "Ga24In24Zn5O109P40Si46", "method": "A stack is periodic, with two abrupt interfaces on InGaP₂(001), and has no native oxide, interlayer, hydrogen or fixed charge. Both of the channel's faces end in Ga and In. The insulator has just enough extra anions to take the electrons of the faces' cut bonds. The channel is an unstrained, ordered cell of eight atoms, and not a random alloy. The insulator was melted and quenched between the faces by the learned potential PET-MAD, with every mass set to 25 u, under restraints that keep the channel whole, its back bonds free of anions, the anions apart and the film unpolarised. Then r²SCAN relaxed it for up to about eight steps at one k-point, with the channel's inner planes held, and lined up the two sides by the potentials at their atoms. The insulator's edges are medians over 6 cells of the glass alone, which PET-MAD quenched and r²SCAN relaxed. They are from PBE0 with 1/ε∞ of exact exchange, in one snapshot of PET-MAD's zero-point and 300 K vibrations. The channel's edges are HSE06's at r²SCAN's lattice, with the valence edge raised as spin–orbit coupling raises r²SCAN's. The code is our DFT code, but for the channel's lattice and spin–orbit shift and the glass's ε∞, which are VASP's.", "check_against_measurements": {"summary": "This method failed its check, against internal photoemission from one group on 12 channels and photoemission from seven groups on silicon. Between channels, a change in the insulator's conduction edge over the channel's valence edge was 0.68 eV off (root mean square), where 0.5 was allowed and predicting no change gives 0.70. A change of insulator was 0.69 eV off for electrons, against 0.64, and 0.87 for holes, against 0.92. Without silica, both were about twice as far off as predicting no change. Against internal photoemission, the conduction edges of insulators other than silica lay 0.5 eV too low on silicon, on average, and 0.5 eV too high on germanium. Barriers for holes were 0.7 eV too high on average, and Al₂O₃'s and HfO₂'s on silicon 0.9 to 2.3 eV too high. Nine of the alloy channels weren't compared, SiGe among them. The channel's gap, which the barrier for electrons subtracts, is unchecked, as are the density, the permittivity and the bonds.", "properties": {}}, "caveats": ["The potential feels no long-range field, and it sets where the ions near the interface end up, and so the interface's dipole. Melting eight pairs again in r²SCAN moved their mean barriers by up to 0.7 eV, and the standard errors leave that out.", "A stack has a gap if r²SCAN gives it over 0.3 eV at its one k-point. The others are averaged in, and the mean is unsound if they are the majority.", "By our own rule, a cell is partly crystallised if its cations' strongest Bragg peak is over half a perfect crystal's. Glassy ones have 0.15 to 0.4 of it, and some lie between.", "The hybrid's gaps of these glasses can miss those of real films by about 2 eV either way. Silica's is 9.9 eV against a measured 8.9 (Afanas'ev and Stesmans, 2000)."], "this_stack": {"electron_barrier_ev": 2.965, "hole_barrier_ev": 4.195, "r2scan_gap_at_one_k_point_ev": 1.643}, "mean_of_all_stacks": {"electron_barrier_ev": 3.067, "hole_barrier_ev": 4.094, "percent_with_a_gap": 100.0}, "partly_crystallised": false, "strongest_bragg_peak_of_the_cations": 0.278, "mean_atom_of_the_channel_faces": {"bonds_to_insulator_anions": 2.0, "bonds_to_insulator_cations": 0.0, "bonds_along_the_face": 0.0, "share_with_under_four_bonds": 0.125}, "largest_force_left_ev_angstrom": 0.033, "quench_ps": 13.8, "structure_from_learned_potential": {"lattice_angstrom": [[11.355, 0.0, 0.0], [0.0, 11.355, 0.0], [0.0, 0.0, 33.483]], "sites_fractional": [["Ga", 0.9808, 0.9881, 0.4188], ["In", 0.2692, 0.2785, 0.4217], ["Ga", 0.9776, 0.4866, 0.4235], ["In", 0.2042, 0.6974, 0.424], ["Ga", 0.5147, 0.0075, 0.4159], ["In", 0.7384, 0.2457, 0.4253], ["Ga", 0.5255, 0.496, 0.4202], ["In", 0.7199, 0.7349, 0.4305], ["P", 0.1092, 0.3765, 0.3819], ["P", 0.3833, 0.1338, 0.3795], ["P", 0.1098, 0.8643, 0.3834], ["P", 0.384, 0.6195, 0.3858], ["P", 0.623, 0.3704, 0.3763], ["P", 0.8888, 0.1338, 0.3822], ["P", 0.6189, 0.8627, 0.3794], ["P", 0.8798, 0.6335, 0.3845], ["Ga", 0.0035, 0.2498, 0.3383], ["In", 0.2486, 0.9991, 0.341], ["Ga", 0.9928, 0.7477, 0.339], ["In", 0.2504, 0.4992, 0.3392], ["Ga", 0.4994, 0.2501, 0.3375], ["In", 0.7511, 0.9999, 0.341], ["Ga", 0.4974, 0.7472, 0.3396], ["In", 0.7564, 0.5062, 0.3392], ["P", 0.1144, 0.125, 0.2967], ["P", 0.3856, 0.375, 0.2967], ["P", 0.1144, 0.625, 0.2967], ["P", 0.3856, 0.875, 0.2967], ["P", 0.6144, 0.125, 0.2967], ["P", 0.8856, 0.375, 0.2967], ["P", 0.6144, 0.625, 0.2967], ["P", 0.8856, 0.875, 0.2967], ["Ga", 0.0, 0.0, 0.2543], ["In", 0.25, 0.25, 0.2543], ["Ga", 0.0, 0.5, 0.2543], ["In", 0.25, 0.75, 0.2543], ["Ga", 0.5, 0.0, 0.2543], ["In", 0.75, 0.25, 0.2543], ["Ga", 0.5, 0.5, 0.2543], ["In", 0.75, 0.75, 0.2543], ["P", 0.1144, 0.375, 0.2119], ["P", 0.3856, 0.125, 0.2119], ["P", 0.1144, 0.875, 0.2119], ["P", 0.3856, 0.625, 0.2119], ["P", 0.6144, 0.375, 0.2119], ["P", 0.8856, 0.125, 0.2119], ["P", 0.6144, 0.875, 0.2119], ["P", 0.8856, 0.625, 0.2119], ["Ga", 0.0, 0.25, 0.1696], ["In", 0.25, 0.0, 0.1696], ["Ga", 0.0, 0.75, 0.1696], ["In", 0.25, 0.5, 0.1696], ["Ga", 0.5, 0.25, 0.1696], ["In", 0.75, 0.0, 0.1696], ["Ga", 0.5, 0.75, 0.1696], ["In", 0.75, 0.5, 0.1696], ["P", 0.1144, 0.125, 0.1272], ["P", 0.3856, 0.375, 0.1272], ["P", 0.1144, 0.625, 0.1272], ["P", 0.3856, 0.875, 0.1272], ["P", 0.6144, 0.125, 0.1272], ["P", 0.8856, 0.375, 0.1272], ["P", 0.6144, 0.625, 0.1272], ["P", 0.8856, 0.875, 0.1272], ["Ga", 0.9966, 0.0081, 0.0819], ["In", 0.256, 0.2431, 0.0841], ["Ga", 0.0022, 0.4971, 0.0845], ["In", 0.2419, 0.7591, 0.0866], ["Ga", 0.4996, 0.9987, 0.0852], ["In", 0.7495, 0.257, 0.0823], ["Ga", 0.4973, 0.5027, 0.0861], ["In", 0.7518, 0.7506, 0.0859], ["P", 0.1414, 0.3915, 0.0442], ["P", 0.3756, 0.1044, 0.04], ["P", 0.1174, 0.8816, 0.0391], ["P", 0.3856, 0.6382, 0.048], ["P", 0.598, 0.3769, 0.0415], ["P", 0.9026, 0.1516, 0.0383], ["P", 0.6345, 0.8941, 0.0456], ["P", 0.8689, 0.6131, 0.041], ["Ga", 0.0391, 0.2799, 0.9972], ["In", 0.2734, 0.9745, 0.9852], ["Ga", 0.0191, 0.7218, 0.0123], ["In", 0.2674, 0.5202, 0.9972], ["Ga", 0.4925, 0.2329, 0.0], ["In", 0.7361, 0.0514, 0.0003], ["Ga", 0.5098, 0.7671, 0.0129], ["In", 0.7112, 0.5123, 0.9959], ["Si", 0.6041, 0.3907, 0.5968], ["O", 0.2256, 0.6727, 0.7986], ["Si", 0.1614, 0.5299, 0.636], ["O", 0.5424, 0.0973, 0.7859], ["O", 0.6169, 0.4651, 0.7577], ["Si", 0.1441, 0.8695, 0.9005], ["O", 0.3792, 0.9416, 0.5928], ["O", 0.1744, 0.2154, 0.647], ["O", 0.6622, 0.1025, 0.5354], ["Si", 0.189, 0.4168, 0.8801], ["Zn", 0.1589, 0.2983, 0.6982], ["Si", 0.5851, 0.9808, 0.764], ["Si", 0.5267, 0.8725, 0.9302], ["O", 0.091, 0.6093, 0.9803], ["Si", 0.5472, 0.7395, 0.8028], ["O", 0.1693, 0.8452, 0.745], ["O", 0.5874, 0.1081, 0.667], ["O", 0.3959, 0.262, 0.796], ["O", 0.2492, 0.6247, 0.7241], ["O", 0.1646, 0.6661, 0.5368], ["Si", 0.3086, 0.5029, 0.7102], ["O", 0.6786, 0.7144, 0.8193], ["O", 0.2879, 0.4937, 0.5465], ["O", 0.3502, 0.6096, 0.9538], ["O", 0.2451, 0.02, 0.468], ["O", 0.8604, 0.641, 0.6951], ["Si", 0.2667, 0.9868, 0.5712], ["O", 0.4039, 0.8899, 0.4321], ["O", 0.0038, 0.1413, 0.8589], ["Si", 0.6938, 0.1725, 0.6431], ["Si", 0.2866, 0.6308, 0.5641], ["Si", 0.3662, 0.3824, 0.5623], ["O", 0.4114, 0.9128, 0.5116], ["O", 0.7451, 0.0903, 0.607], ["O", 0.037, 0.2346, 0.5764], ["O", 0.3132, 0.099, 0.9267], ["Si", 0.2865, 0.1324, 0.4948], ["O", 0.8612, 0.8025, 0.7572], ["O", 0.7312, 0.5925, 0.8795], ["Zn", 0.0403, 0.1814, 0.7588], ["Si", 0.9685, 0.2724, 0.8434], ["O", 0.8734, 0.3987, 0.5812], ["Si", 0.3314, 0.5937, 0.8186], ["O", 0.797, 0.2131, 0.6749], ["O", 0.8946, 0.9725, 0.815], ["O", 0.7986, 0.5714, 0.5346], ["O", 0.4366, 0.3326, 0.5248], ["O", 0.1521, 0.2127, 0.9642], ["Si", 0.7427, 0.4176, 0.7729], ["O", 0.8884, 0.429, 0.6641], ["Si", 0.0351, 0.5132, 0.9467], ["Si", 0.7037, 0.2337, 0.527], ["Si", 0.8718, 0.3204, 0.6948], ["O", 0.7793, 0.8036, 0.4823], ["Si", 0.7188, 0.0026, 0.5663], ["O", 0.2792, 0.3804, 0.7352], ["O", 0.0562, 0.5915, 0.6603], ["O", 0.5755, 0.6485, 0.9788], ["O", 0.9806, 0.0015, 0.7456], ["O", 0.3712, 0.2985, 0.9683], ["O", 0.2752, 0.2913, 0.5824], ["O", 0.6765, 0.5108, 0.6011], ["O", 0.9062, 0.6847, 0.846], ["O", 0.2357, 0.6203, 0.6098], ["O", 0.441, 0.3717, 0.4476], ["O", 0.0656, 0.369, 0.861], ["Si", 0.1464, 0.2829, 0.6022], ["Si", 0.3342, 0.2498, 0.7522], ["Si", 0.1707, 0.7024, 0.7551], ["O", 0.9964, 0.8267, 0.6954], ["Si", 0.5043, 0.5442, 0.7527], ["Si", 0.2184, 0.0724, 0.6521], ["O", 0.1373, 0.0138, 0.687], ["O", 0.9744, 0.403, 0.9685], ["O", 0.609, 0.1533, 0.9766], ["O", 0.2656, 0.9149, 0.879], ["O", 0.0982, 0.5692, 0.4526], ["Si", 0.7787, 0.6244, 0.8353], ["O", 0.0974, 0.734, 0.8927], ["O", 0.8453, 0.2453, 0.5244], ["O", 0.1602, 0.8911, 0.9475], ["O", 0.3524, 0.0644, 0.6674], ["Si", 0.4862, 0.2837, 0.4833], ["O", 0.5304, 0.5177, 0.9151], ["O", 0.1813, 0.0308, 0.6087], ["Si", 0.6983, 0.2856, 0.8453], ["O", 0.1089, 0.4174, 0.6131], ["O", 0.6365, 0.8969, 0.5764], ["O", 0.9244, 0.9847, 0.468], ["O", 0.7348, 0.4472, 0.9413], ["O", 0.248, 0.4642, 0.6686], ["O", 0.4501, 0.877, 0.9732], ["Si", 0.6645, 0.4863, 0.9023], ["Si", 0.471, 0.0892, 0.6933], ["O", 0.6345, 0.2806, 0.4845], ["O", 0.2183, 0.248, 0.4792], ["O", 0.6324, 0.2966, 0.631], ["O", 0.6665, 0.8887, 0.9358], ["O", 0.8147, 0.3809, 0.7342], ["O", 0.8734, 0.7902, 0.9162], ["Si", 0.9372, 0.016, 0.8593], ["Si", 0.3568, 0.0221, 0.8866], ["O", 0.5356, 0.6808, 0.7587], ["Si", 0.3345, 0.9055, 0.4735], ["Si", 0.9474, 0.3205, 0.5493], ["O", 0.9692, 0.2768, 0.7962], ["O", 0.4486, 0.5195, 0.7089], ["O", 0.9982, 0.8051, 0.5088], ["Si", 0.8615, 0.9412, 0.7695], ["O", 0.7982, 0.5185, 0.8028], ["Si", 0.9344, 0.7272, 0.7238], ["O", 0.269, 0.5067, 0.852], ["O", 0.0355, 0.6584, 0.7495], ["O", 0.8495, 0.4106, 0.4471], ["Si", 0.4778, 0.1662, 0.8211], ["Si", 0.8061, 0.913, 0.9255], ["O", 0.6488, 0.3307, 0.556], ["Si", 0.4821, 0.627, 0.9397], ["O", 0.3778, 0.0992, 0.8474], ["O", 0.9989, 0.2682, 0.7085], ["O", 0.1553, 0.4801, 0.9227], ["O", 0.8585, 0.9679, 0.9656], ["O", 0.6397, 0.0932, 0.4312], ["O", 0.5418, 0.8784, 0.7945], ["O", 0.5104, 0.9799, 0.7227], ["O", 0.8385, 0.9557, 0.542], ["O", 0.4387, 0.6865, 0.8306], ["O", 0.2251, 0.799, 0.4779], ["O", 0.0379, 0.9359, 0.8781], ["Si", 0.8785, 0.8877, 0.501], ["O", 0.2656, 0.3049, 0.8965], ["O", 0.4828, 0.972, 0.9002], ["Si", 0.9567, 0.7003, 0.8914], ["O", 0.0227, 0.3953, 0.519], ["O", 0.2114, 0.1792, 0.7474], ["O", 0.6342, 0.5776, 0.4511], ["O", 0.9467, 0.5789, 0.9169], ["O", 0.5882, 0.1935, 0.8509], ["O", 0.4266, 0.1549, 0.4799], ["O", 0.4024, 0.6985, 0.5579], ["O", 0.1778, 0.8933, 0.5492], ["O", 0.6403, 0.3953, 0.8671], ["O", 0.7108, 0.3006, 0.7977], ["Si", 0.9142, 0.5671, 0.6569], ["Si", 0.1351, 0.7979, 0.5184], ["Si", 0.273, 0.2364, 0.9394], ["O", 0.4326, 0.2048, 0.7202], ["Zn", 0.485, 0.8498, 0.5606], ["Zn", 0.7655, 0.51, 0.4848], ["O", 0.4979, 0.7441, 0.9125], ["O", 0.8205, 0.0015, 0.8872], ["O", 0.8331, 0.2802, 0.8621], ["O", 0.8739, 0.608, 0.613], ["Si", 0.0778, 0.9237, 0.7174], ["O", 0.4636, 0.4183, 0.5953], ["Si", 0.8055, 0.526, 0.5794], ["O", 0.7294, 0.9857, 0.7587], ["O", 0.2721, 0.1012, 0.5411], ["O", 0.3992, 0.5135, 0.785], ["Zn", 0.1189, 0.5171, 0.5074]]}, "structure_after_r2scan": {"lattice_angstrom": [[11.355, 0.0, 0.0], [0.0, 11.355, 0.0], [0.0, 0.0, 33.483]], "sites_fractional": [["Ga", 0.9838, 0.9894, 0.4194], ["In", 0.2698, 0.2773, 0.4224], ["Ga", 0.9759, 0.4857, 0.4227], ["In", 0.2022, 0.6945, 0.4238], ["Ga", 0.5159, 0.0072, 0.4157], ["In", 0.7404, 0.2456, 0.426], ["Ga", 0.5249, 0.4951, 0.4208], ["In", 0.7196, 0.7347, 0.431], ["P", 0.1098, 0.3747, 0.3821], ["P", 0.3841, 0.1344, 0.3798], ["P", 0.1093, 0.8627, 0.3836], ["P", 0.3839, 0.6196, 0.3863], ["P", 0.6226, 0.3694, 0.3771], ["P", 0.8915, 0.1347, 0.3825], ["P", 0.6202, 0.8619, 0.3793], ["P", 0.8793, 0.6344, 0.3846], ["Ga", 0.0041, 0.2501, 0.338], ["In", 0.2489, 0.9984, 0.3415], ["Ga", 0.9929, 0.7475, 0.3388], ["In", 0.2508, 0.4991, 0.3396], ["Ga", 0.4996, 0.2505, 0.3375], ["In", 0.7526, 0.0009, 0.3414], ["Ga", 0.4971, 0.7468, 0.3397], ["In", 0.7554, 0.5055, 0.3395], ["P", 0.1144, 0.125, 0.2967], ["P", 0.3856, 0.375, 0.2967], ["P", 0.1144, 0.625, 0.2967], ["P", 0.3856, 0.875, 0.2967], ["P", 0.6144, 0.125, 0.2967], ["P", 0.8856, 0.375, 0.2967], ["P", 0.6144, 0.625, 0.2967], ["P", 0.8856, 0.875, 0.2967], ["Ga", 0.0, 0.0, 0.2543], ["In", 0.25, 0.25, 0.2543], ["Ga", 0.0, 0.5, 0.2543], ["In", 0.25, 0.75, 0.2543], ["Ga", 0.5, 0.0, 0.2543], ["In", 0.75, 0.25, 0.2543], ["Ga", 0.5, 0.5, 0.2543], ["In", 0.75, 0.75, 0.2543], ["P", 0.1144, 0.375, 0.2119], ["P", 0.3856, 0.125, 0.2119], ["P", 0.1144, 0.875, 0.2119], ["P", 0.3856, 0.625, 0.2119], ["P", 0.6144, 0.375, 0.2119], ["P", 0.8856, 0.125, 0.2119], ["P", 0.6144, 0.875, 0.2119], ["P", 0.8856, 0.625, 0.2119], ["Ga", 0.0, 0.25, 0.1696], ["In", 0.25, 0.0, 0.1696], ["Ga", 0.0, 0.75, 0.1696], ["In", 0.25, 0.5, 0.1696], ["Ga", 0.5, 0.25, 0.1696], ["In", 0.75, 0.0, 0.1696], ["Ga", 0.5, 0.75, 0.1696], ["In", 0.75, 0.5, 0.1696], ["P", 0.1144, 0.125, 0.1272], ["P", 0.3856, 0.375, 0.1272], ["P", 0.1144, 0.625, 0.1272], ["P", 0.3856, 0.875, 0.1272], ["P", 0.6144, 0.125, 0.1272], ["P", 0.8856, 0.375, 0.1272], ["P", 0.6144, 0.625, 0.1272], ["P", 0.8856, 0.875, 0.1272], ["Ga", 0.9968, 0.0067, 0.0823], ["In", 0.2579, 0.2414, 0.0836], ["Ga", 0.0021, 0.4971, 0.0841], ["In", 0.2418, 0.7585, 0.0865], ["Ga", 0.4988, 0.9982, 0.0852], ["In", 0.7493, 0.2559, 0.0823], ["Ga", 0.4983, 0.5001, 0.0859], ["In", 0.7523, 0.7492, 0.0858], ["P", 0.1415, 0.3903, 0.0435], ["P", 0.3739, 0.099, 0.0391], ["P", 0.1145, 0.8784, 0.0385], ["P", 0.3844, 0.6356, 0.0479], ["P", 0.5947, 0.3703, 0.0407], ["P", 0.9034, 0.1488, 0.0383], ["P", 0.6323, 0.891, 0.0457], ["P", 0.867, 0.6113, 0.0401], ["Ga", 0.04, 0.2732, 0.9978], ["In", 0.2635, 0.9673, 0.9846], ["Ga", 0.0113, 0.7246, 0.0092], ["In", 0.2605, 0.5257, 0.9968], ["Ga", 0.4943, 0.221, 0.9983], ["In", 0.7394, 0.0435, 0.0011], ["Ga", 0.5083, 0.7635, 0.0125], ["In", 0.7101, 0.5057, 0.9961], ["Si", 0.5999, 0.3784, 0.5988], ["O", 0.2151, 0.6634, 0.8001], ["Si", 0.1514, 0.522, 0.638], ["O", 0.5343, 0.0878, 0.7867], ["O", 0.6026, 0.4478, 0.7595], ["Si", 0.1413, 0.8536, 0.8991], ["O", 0.3899, 0.9489, 0.5921], ["O", 0.1653, 0.2051, 0.648], ["O", 0.6648, 0.0919, 0.535], ["Si", 0.1818, 0.404, 0.8815], ["Zn", 0.1499, 0.2895, 0.6992], ["Si", 0.5761, 0.9705, 0.7652], ["Si", 0.5261, 0.8644, 0.9301], ["O", 0.0831, 0.6065, 0.9787], ["Si", 0.5384, 0.7293, 0.8047], ["O", 0.1587, 0.8353, 0.7459], ["O", 0.5781, 0.0984, 0.6676], ["O", 0.3865, 0.2509, 0.797], ["O", 0.2376, 0.6151, 0.7257], ["O", 0.1639, 0.6608, 0.5371], ["Si", 0.2995, 0.4947, 0.7118], ["O", 0.6695, 0.7061, 0.8216], ["O", 0.286, 0.4878, 0.5504], ["O", 0.3453, 0.6097, 0.9524], ["O", 0.249, 0.0111, 0.4693], ["O", 0.849, 0.6313, 0.6971], ["Si", 0.2717, 0.985, 0.5722], ["O", 0.4044, 0.8888, 0.4304], ["O", 0.9998, 0.1296, 0.8612], ["Si", 0.6879, 0.1615, 0.6448], ["Si", 0.2808, 0.6243, 0.5671], ["Si", 0.3612, 0.3739, 0.5646], ["O", 0.4253, 0.8992, 0.5095], ["O", 0.7391, 0.0817, 0.6081], ["O", 0.0312, 0.2272, 0.5769], ["O", 0.3061, 0.0834, 0.9258], ["Si", 0.2863, 0.1269, 0.4948], ["O", 0.8515, 0.7939, 0.7592], ["O", 0.7246, 0.5801, 0.8807], ["Zn", 0.0329, 0.1726, 0.7605], ["Si", 0.9609, 0.2598, 0.8458], ["O", 0.8686, 0.3918, 0.582], ["Si", 0.3206, 0.5839, 0.8202], ["O", 0.7908, 0.1994, 0.6771], ["O", 0.8817, 0.9665, 0.8169], ["O", 0.7951, 0.5642, 0.5357], ["O", 0.4295, 0.3278, 0.526], ["O", 0.1528, 0.2013, 0.9651], ["Si", 0.7303, 0.4053, 0.7745], ["O", 0.8759, 0.4184, 0.6656], ["Si", 0.0309, 0.5036, 0.9471], ["Si", 0.7007, 0.2254, 0.5278], ["Si", 0.8621, 0.3099, 0.6967], ["O", 0.7888, 0.8007, 0.4818], ["Si", 0.7207, 0.9939, 0.5667], ["O", 0.2715, 0.3703, 0.736], ["O", 0.0452, 0.5796, 0.6628], ["O", 0.5721, 0.642, 0.9788], ["O", 0.9709, 0.9922, 0.747], ["O", 0.3758, 0.2822, 0.965], ["O", 0.2684, 0.2828, 0.5839], ["O", 0.6695, 0.5007, 0.6011], ["O", 0.8984, 0.6724, 0.8457], ["O", 0.221, 0.6157, 0.6116], ["O", 0.4405, 0.3703, 0.4488], ["O", 0.0564, 0.358, 0.8631], ["Si", 0.1394, 0.2751, 0.6035], ["Si", 0.3257, 0.2396, 0.7531], ["Si", 0.1597, 0.6929, 0.7567], ["O", 0.9845, 0.8168, 0.6969], ["Si", 0.4943, 0.5331, 0.7545], ["Si", 0.2101, 0.0625, 0.6535], ["O", 0.1257, 0.0021, 0.6872], ["O", 0.9708, 0.3941, 0.9692], ["O", 0.6122, 0.1416, 0.9752], ["O", 0.2667, 0.8953, 0.8793], ["O", 0.0948, 0.568, 0.4526], ["Si", 0.7692, 0.6138, 0.8366], ["O", 0.0941, 0.7185, 0.8913], ["O", 0.8419, 0.2422, 0.5244], ["O", 0.1507, 0.8803, 0.946], ["O", 0.343, 0.0537, 0.6695], ["Si", 0.4835, 0.282, 0.4847], ["O", 0.5235, 0.5084, 0.916], ["O", 0.1817, 0.0209, 0.6094], ["Si", 0.6898, 0.2725, 0.847], ["O", 0.1013, 0.4089, 0.6147], ["O", 0.6421, 0.8842, 0.5751], ["O", 0.9266, 0.9865, 0.4684], ["O", 0.728, 0.4333, 0.9419], ["O", 0.2408, 0.4573, 0.6697], ["O", 0.4475, 0.8705, 0.9722], ["Si", 0.657, 0.4743, 0.9035], ["Si", 0.4631, 0.0793, 0.6946], ["O", 0.631, 0.2764, 0.4862], ["O", 0.2145, 0.2395, 0.4787], ["O", 0.6311, 0.2886, 0.6339], ["O", 0.6662, 0.8788, 0.936], ["O", 0.803, 0.3698, 0.7357], ["O", 0.874, 0.7745, 0.9169], ["Si", 0.9354, 0.0033, 0.8606], ["Si", 0.3534, 0.0064, 0.8866], ["O", 0.5304, 0.6682, 0.7608], ["Si", 0.341, 0.8982, 0.4732], ["Si", 0.9435, 0.3152, 0.5501], ["O", 0.9615, 0.2641, 0.7985], ["O", 0.4392, 0.5126, 0.7103], ["O", 0.0068, 0.8082, 0.5084], ["Si", 0.8518, 0.9328, 0.7714], ["O", 0.7848, 0.5088, 0.8035], ["Si", 0.9232, 0.7178, 0.7257], ["O", 0.2586, 0.495, 0.8528], ["O", 0.0246, 0.6488, 0.7512], ["O", 0.8486, 0.41, 0.4469], ["Si", 0.4685, 0.1549, 0.822], ["Si", 0.8076, 0.8961, 0.9284], ["O", 0.6427, 0.3147, 0.5586], ["Si", 0.4794, 0.6215, 0.9398], ["O", 0.3688, 0.0838, 0.8469], ["O", 0.9905, 0.2609, 0.7104], ["O", 0.1529, 0.4669, 0.9245], ["O", 0.8587, 0.9403, 0.9701], ["O", 0.6429, 0.0923, 0.4298], ["O", 0.5323, 0.8678, 0.7953], ["O", 0.5021, 0.9699, 0.7237], ["O", 0.8438, 0.9523, 0.5428], ["O", 0.4286, 0.6763, 0.8317], ["O", 0.2319, 0.7915, 0.4782], ["O", 0.0411, 0.9189, 0.8729], ["Si", 0.8845, 0.8874, 0.5014], ["O", 0.2583, 0.2904, 0.8959], ["O", 0.4825, 0.9626, 0.8992], ["Si", 0.9536, 0.6848, 0.8907], ["O", 0.0215, 0.3905, 0.5206], ["O", 0.2027, 0.169, 0.7476], ["O", 0.635, 0.5768, 0.4511], ["O", 0.9442, 0.5616, 0.9149], ["O", 0.5779, 0.1823, 0.8521], ["O", 0.4255, 0.1526, 0.4798], ["O", 0.3951, 0.6958, 0.5626], ["O", 0.191, 0.8853, 0.5499], ["O", 0.6327, 0.3843, 0.8678], ["O", 0.7038, 0.2874, 0.7994], ["Si", 0.9032, 0.5566, 0.6592], ["Si", 0.1427, 0.7942, 0.5186], ["Si", 0.2718, 0.2228, 0.9389], ["O", 0.4246, 0.1955, 0.7211], ["Zn", 0.4865, 0.8429, 0.5613], ["Zn", 0.7642, 0.5081, 0.485], ["O", 0.4998, 0.7361, 0.9117], ["O", 0.8271, 0.989, 0.8918], ["O", 0.8245, 0.2645, 0.8638], ["O", 0.8649, 0.5992, 0.6151], ["Si", 0.0666, 0.9138, 0.7185], ["O", 0.4592, 0.4039, 0.5979], ["Si", 0.7995, 0.5184, 0.5806], ["O", 0.7202, 0.9767, 0.7595], ["O", 0.2731, 0.0968, 0.5412], ["O", 0.3869, 0.5044, 0.786], ["Zn", 0.1051, 0.5193, 0.5078]]}, "definitions": "The barrier for holes is the channel's valence edge less the insulator's, and that for electrons is the insulator's conduction edge less the channel's. By our own rule, the glass's valence edge passes over one filled level for every 20 anions, which in oxides usually puts it 0.2 to 0.7 eV under the highest, and with nitrogen can put it further. Its conduction edge passes over up to as many empty levels that are spread over fewer than ten atoms.", "run_times": ["r²SCAN and HSE06 on the channel's crystal in our DFT code (8 atoms): 85 s on 16 vCPUs (Intel Xeon).", "melt, quench and vibrations of the glass with PET-MAD, 6 runs (116 atoms): 1,247 to 2,965 s each on 4 vCPUs (AMD EPYC, Intel Xeon).", "r²SCAN relaxation of the glass in our DFT code, 6 runs (116 atoms): 167 to 259 s each on 16 vCPUs (AMD EPYC, Intel Xeon).", "levels of the glass in our DFT code, once with HSE06 and twice with dielectric-dependent PBE0, 6 runs (116 atoms): 216 to 389 s each on 16 vCPUs (AMD EPYC, Intel Xeon).", "melt and quench of the insulator on the channel with PET-MAD, 10 runs (248 atoms): 866 to 2,378 s each on 16 vCPUs (AMD EPYC, Intel Xeon).", "r²SCAN relaxation of the stack in our DFT code, 10 runs (248 atoms): 156 to 440 s each on 16 vCPUs (AMD EPYC, Intel Xeon)."]}